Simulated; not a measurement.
{"formula": "YRhPdSi2", "space_group": "I-4m2", "property": "orbital make-up of the electronic states", "method": {"name": "r²SCAN, with Löwdin's projections of the states", "program": "our DFT code", "known_error": "In our tests on 61 crystals, our DFT code and VASP agreed within 0.05 eV on a centre and 1 point on a share nine times in ten, but another choice of orbitals often changes a share by 10 to 60% of itself, and typically moves a centre by 0.1 eV, or by 0.3 for an early metal's d and 0.7 for a metal's p."}, "notes": ["Our DFT code projects the states on free atoms' orbitals, made orthogonal by Löwdin's method, and our own script averages over energy, so counts and shares are approximate.", "A shell's centre is the mean energy of the middle 80% of its filled states, over all its element's atoms, and its marks are the means around their 10% and 90% points. Its count includes its share of the bonds, so a formally empty shell has one too.", "Energies are from the Fermi level, and states are counted down to −12 eV, or −17 for Y 4d and Si 3p. A shell may have gaps between its marks, so its centre is a mean and needn't be a level. Weight in a distant band can pull a mark far out, and the centre too.", "Densities of states are of both spins, and are converged to about 5%, except beside narrow peaks and in dips. Those at the Fermi level are averaged over about 0.1 eV, so beside a steep edge they take in its tail.", "The rest of the states lies in shells that aren't named, such as most elements' outer s, or in no orbital, as between the atoms. Most metals' empty p shells aren't projected on, so their neighbours' counts and shares take in part of that weight.", "The d shell of Y is wide enough to take in part of the neighbours' states, so its weight in the filled states and at the Fermi level can be too high."], "values": {"filled_shells": {"Y 4d": {"electrons_per_atom": 2.1, "centre_eV": -2.88, "lower_mark_eV": -8.0, "upper_mark_eV": -0.4}, "Rh 4d": {"electrons_per_atom": 8.4, "centre_eV": -3.22, "lower_mark_eV": -5.5, "upper_mark_eV": -1.3}, "Pd 4d": {"electrons_per_atom": 9.2, "centre_eV": -4.42, "lower_mark_eV": -6.1, "upper_mark_eV": -2.4}, "Si 3p": {"electrons_per_atom": 2.9, "centre_eV": -3.96, "lower_mark_eV": -6.8, "upper_mark_eV": -1.0}}, "states_at_the_fermi_level_per_eV_per_atom": 0.54, "mean_states_per_eV_per_atom_in_ranges_from_the_fermi_level": {"−1.5 to 0 eV": 0.44, "−0.3 to 0 eV": 0.43, "0 to 0.3 eV": 0.62, "0 to 1.5 eV": 0.42}, "shares_at_the_fermi_level_percent": {"Rh 4d": 28, "Si 3p": 25, "Y 4d": 25, "Pd 4d": 14, "the rest": 8}, "states_at_the_fermi_level_per_eV_per_atom_of_its_element": {"Y 4d": 0.66, "Rh 4d": 0.75, "Pd 4d": 0.38, "Si 3p": 0.34}}, "structure": {"cell": {"a": 4.062, "c": 10.013}, "sites": [["Y", "2a", 0, 0, 0], ["Rh", "2c", 0, 0.5, 0.25], ["Pd", "2d", 0, 0.5, 0.75], ["Si", "4e", 0, 0, 0.3824]], "relaxed_in": "r²SCAN", "starting_structure": "a calculated one from the Open Quantum Materials Database"}, "ground_state": {"method": "r²SCAN", "program": "our DFT code", "energy_above_hull_meV_per_atom": 36, "magnetic_order": "none"}, "notes_on_the_results": {"notes": ["Within 1.5 eV of the Fermi level the density of states, per eV and atom and averaged over about 0.1 eV, is highest (0.62) at +0.10 eV. Within 1.5 eV of the Fermi level it is lowest (0.22) at the upper end of that range."]}, "run_times": {"this_property": ["Our DFT code, r²SCAN single point with density of states (5 atoms, 10×10×10 k-mesh, 18×18×18 k-mesh for the density of states): 59 s on 4 vCPUs (AMD EPYC)."]}}